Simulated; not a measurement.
{"formula": "Sr2CoPdO5", "space_group": "Cmc2_1", "property": "magnetic ground state among collinear orders", "method": {"name": "r²SCAN+U (U = 2.3 eV on Co)", "program": "dft", "known_error": "On oxides and halides with a U in our tests, it told rightly whether a magnet has a net moment or is an antiferromagnet in 158 of 184, missed measured ordered moments by 0.3 μB on average, and gave an order to 10 of 11 that really have none. Its competing phases and elements may have used any of our builds. Put on one zero, their energies agreed within 0.13 meV per atom in nine of ten, but about one magnetic run in fifty ended in another state."}, "notes": ["The moments are spins alone, and a site's is that within a sphere whose radius is about 0.4 of its atom's shortest bond.", "A label such as O3 counts that element's sites, in the structure's order.", "In our tests on oxides, the gap in r²SCAN with a U missed measured ones by 0.5 eV on average, and was about as often too wide as too narrow."], "caution": "Some of these results are doubtful; see the notes after them.", "structure": {"cell": {"a": 3.278, "b": 14.107, "c": 10.098}, "sites": [["Sr", "4a", 0, 0.1084, 0], ["Sr", "4a", 0, 0.1309, 0.3896], ["Co", "4a", 0, 0.4683, 0.2247], ["Pd", "4a", 0, 0.2157, 0.6747], ["O", "4a", 0, 0.0722, 0.646], ["O", "4a", 0, 0.2791, 0.0493], ["O", "4a", 0, 0.3012, 0.299], ["O", "4a", 0, 0.3632, 0.6909], ["O", "4a", 0, 0.5002, 0.4056]], "relaxed_in": "r²SCAN+U (U = 2.3 eV on Co)", "starting_structure": "a calculated one from the Alexandria database"}, "values": {"magnetic_order": "antiferromagnetic", "kind_of_order_is_decided_in_this_method": true, "net_moment_μB_per_formula_unit": 0.0, "site_moments_μB": {"Co": [2.39, -2.39], "O3": [0.03, -0.03], "O5": [0.08, -0.08]}, "list_of_orders": [{"order": "the ground state's order (spins opposed in all of the Co–Co pairs at 3.28 Å and all at 5.09 Å)", "energy_meV_per_magnetic_atom": -34}, {"order": "spins opposed in all of the Co–Co pairs at 3.28 Å and half at 5.09 Å", "energy_meV_per_magnetic_atom": -34}, {"order": "spins opposed in all of the Co–Co pairs at 3.28 Å and none at 5.09 Å", "energy_meV_per_magnetic_atom": -34}, {"order": "spins opposed in half of the Co–Co pairs at 3.28 Å and all at 5.09 Å", "energy_meV_per_magnetic_atom": -19.4}, {"order": "parallel spins", "energy_meV_per_magnetic_atom": 0}]}, "ground_state": {"method": "r²SCAN+U", "program": "dft", "energy_above_hull_meV_per_atom": 94}, "notes_on_the_results": {"notes": ["By their coarse meshes of k-points, the list's energies can be several meV off.", "Spins are opposed in all of the Co–Co pairs at 3.28 Å. The spins form alternating (112) layers, 2.7 Å apart.", "This is the lowest state found from 12 collinear starts. The list's distances and energies, per Co, are from rougher runs with fewer k-points, on the structure relaxed from parallel spins. With the two compared states relaxed and with the full k-points, this state lies 37 meV per Co below parallel spins. The list leaves out further states, from −10.0 up.", "The electrons with a U may settle in several states, and this is the lowest that a search found in this cell."]}}